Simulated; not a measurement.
{"formula": "SrLaGa3O7", "space_group": "Cmm2", "property": "point defect", "of": {"defect": "Zr on La's site"}, "method": {"name": "HSE06 supercell at one k-point, with the atoms held where r²SCAN left them after a search in PBEsol, and corrected for its size", "program": "VASP 6.6.1, with our DFT code for the band gap and the permittivities, and pydefect 0.10.1 for the correction"}, "notes": ["Charges from +1 to −1 were calculated, in a supercell of 48 atoms whose images lie 9.7 Å apart. There, at one mean-value k-point, away from Γ, VASP relaxed eleven defect structures with PBEsol, and then, with r²SCAN, the best at each charge that the defect held. A relaxation stops, often at its first step in the second functional, once it is predicted to gain under 4 meV more in the first or 8 meV in the second, and that gain is counted. One that runs out of steps may have up to 50 meV left. The size correction (after Kumagai and Oba) uses a static permittivity of 9.1 to 14.4 by axis.", "VASP then ran HSE06 on four of the defect's structures and on the perfect cell, with the atoms held. Those are the states that were stable in r²SCAN or might become so, with any other spin that lay lowest in PBEsol but that neither of the two could hold, and the hybrid hasn't tested any other charge. The valence-band top is the perfect cell's highest level, moved by r²SCAN's step from its k-point to the true top, and the gap of 5.0 eV is HSE06's by our DFT code.", "Only the nearest neighbours are listed, so longer bonds may be left out.", "The remaining notes are on the crystal's structure and ground state.", "The gap in r²SCAN is typically 20 to 30% too narrow, by our tests."], "caution": "Some of these results are doubtful; see the notes after them.", "structure": {"cell": {"a": 11.395, "b": 11.372, "c": 5.336}, "sites": [["Sr", "4e", 0, 0.1616, 0], ["La", "4d", 0.3364, 0, 0.0173], ["Ga", "4c", 0.25, 0.25, 0.51], ["Ga", "4d", 0.144, 0, 0.4751], ["Ga", "4e", 0, 0.3565, 0.5426], ["O", "2a", 0, 0, 0.3273], ["O", "2b", 0, 0.5, 0.7067], ["O", "4d", 0.1485, 0, 0.8119], ["O", "4e", 0, 0.3683, 0.205], ["O", "8f", 0.1264, 0.2918, 0.7114], ["O", "8f", 0.2158, 0.1241, 0.305]], "relaxed_in": "r²SCAN", "starting_structure": "a calculated one from the Alexandria database"}, "values": {"host_band_gap_eV": 5.04, "stable_charges": [1, -1], "transition_levels": [{"charges": "+1/-1", "above_valence_band_eV": 4.45, "below_conduction_band_eV": 0.59}]}, "ground_state": {"method": "r²SCAN", "program": "our DFT code", "energy_above_hull_meV_per_atom": 0, "magnetic_order": "none"}, "notes_on_the_results": {"notes": ["As the Fermi level rises through the gap, the defect's charge goes from +1 to −1. (+1/−1) lies 4.45 eV above the valence-band top and 0.59 eV below the conduction-band bottom. It takes more than one electron at once (negative U), and there the charge 0 lies 0.55 eV higher by a hydrogen-like estimate.", "Counting from the valence-band top, the study from r²SCAN's energies, in the same gap, has (+1/−1) at 4.30 eV.", "At a charge of +1, it has 6 O at 2.02 to 2.29 Å, where La had 8 O at 2.41 to 2.91 Å (of which 2 O are now 3.52 Å away), and lies 0.3 Å off the site. At a charge of −1, it has 6 O at 1.90 to 2.70 Å, where La had 8 O at 2.41 to 2.91 Å (of which 2 O are now 3.21 to 3.96 Å away), and lies 0.6 Å off the site, and one O atom has moved 1.0 Å off its site.", "At a charge of −1 at least one starting structure didn't settle, or rearranged the whole cell, and is left out. Where Zr has a partly filled d or f shell, its levels are less sure, since its structures and spins come from semilocal functionals, and a hybrid too can misplace such a shell.", "HSE06 often makes so wide a gap too narrow, by a few tenths of an eV or, in the widest, by over 2 eV, so levels may lie further from one edge or both than is given, and one just inside the true gap may be missed."], "on_the_method": {"known_error": "Twenty donors' levels were 0.13 eV from measured ones on average, but the eight deeper than 0.1 eV were 0.3 off and the worst 1.2."}}, "run_times": {"this_property": ["Our DFT code, r²SCAN single point (24 atoms, 24 k-points): 16 s on 4 vCPUs (AMD EPYC).", "Our DFT code, HSE06 single point with band energies (24 atoms, 16 k-points, bands at 1 k-point): 93 s on 16 vCPUs (AMD EPYC).", "Our DFT code, r²SCAN single point with band energies (24 atoms, 54 k-points, bands at 4 k-points): 26 s on 4 vCPUs (AMD EPYC).", "Our DFT code, r²SCAN DFPT Γ-point phonons, permittivity and Born charges with their ground state (24 atoms, 24 k-points, further k-points of its own for the field's response): 74 s on 16 vCPUs (AMD EPYC).", "pydefect, finite-size charge corrections, 20 runs: 1 to 3 s each on 4 vCPUs, summing to 39 s.", "Its runs, timed or not, include those on the perfect crystal, and the semilocal search for the defect's structures."]}}